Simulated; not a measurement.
{"formula": "ZnGeN2", "space_group": "Pna2_1", "property": "point defect", "of": {"defect": "Sb on Ge's site"}, "method": {"name": "DD-RSH-CAM supercell at one k-point, with the atoms held where r²SCAN left them after a search in PBEsol, and corrected for its size", "program": "VASP 6.6.1, with our DFT code for the band gap and the permittivities, and pydefect 0.10.1 for the correction", "known_error": "Seventeen donors' levels were 0.19 eV from measured ones on average, but the six deeper than 0.1 eV were 0.4 off and the worst 1.7."}, "notes": ["Charges from +1 to −1 were calculated, in a supercell of 64 atoms whose images lie 9.9 Å apart. There, at one k-point, VASP relaxed nine defect structures with PBEsol, and then, with r²SCAN, the best at each charge that the defect held. A relaxation stops, often at its first step in the second functional, once it is predicted to gain under 4 meV more in the first or 8 meV in the second, and that gain is counted. One that runs out of steps may have up to 50 meV left. The size correction (after Kumagai and Oba) uses a static permittivity of 9.6 to 10.5 by axis.", "Only the nearest neighbours are listed, so longer bonds may be left out.", "The remaining notes are on the crystal's structure and ground state.", "The gap in r²SCAN is typically 20 to 30% too narrow, by our tests."], "caution": "Some of these results are doubtful; see the notes after them.", "values": {"host_band_gap_eV": 3.76, "stable_charges": [1, 0], "further_charges_may_be_stable": true, "transition_levels": [{"charges": "+1/0", "above_valence_band_eV": null, "below_conduction_band_eV": null}]}, "structure": {"cell": {"a": 5.447, "b": 6.425, "c": 5.187}, "sites": [["Zn", "4a", 0.0837, 0.1245, 0], ["Ge", "4a", 0.0766, 0.6254, 0.0009], ["N", "4a", 0.0661, 0.61, 0.3596], ["N", "4a", 0.0979, 0.1403, 0.393]], "relaxed_in": "r²SCAN", "starting_structure": "a measured one from the Crystallography Open Database"}, "ground_state": {"method": "r²SCAN", "program": "our DFT code", "energy_above_hull_meV_per_atom": 0, "magnetic_order": "none"}, "notes_on_the_results": {"notes": ["VASP then ran DD-RSH-CAM on three of the defect's structures and on the perfect cell, with the atoms held. Those are the states that were stable in r²SCAN or might become so, and the hybrid hasn't tested any other charge. The valence-band top is the perfect cell's highest level, moved by r²SCAN's step from its k-point to the true top, and the gap of 3.8 eV is DD-RSH-CAM's by our DFT code. DD-RSH-CAM's share of exact exchange falls from 100% at short range to 18% at long range, which is the inverse of the crystal's electronic permittivity, and is half way between at 0.3 Å.", "As the Fermi level rises through the gap, the defect's charge goes from +1 to 0. (+1/0) isn't settled: at a charge of 0, the search for a trapped electron found only one that has at most a quarter of its orbital on any one atom, and whose depth this method can't give. It isn't known whether the defect can turn negative.", "Counting from the valence-band top, the study from r²SCAN's energies, in HSE06's gap of 3.3 eV, has (+1/0) not settled; (0/−1) not settled. Not all of that study's levels are settled.", "At a charge of +1, it has 4 N at 1.98 Å, where Ge had 4 N at 1.86 Å.", "At a charge of −1, DD-RSH-CAM leaves a force of 0.7 eV/Å, net of any in the perfect cell, on an atom of a localised state that misses being stable by 0.23 eV, so that state might gain up to some tenths of an eV by relaxing.", "These further numbers aren't settled. By DD-RSH-CAM's own states, at +1, 0 and −1, (+1/0) lies 0.23 eV inside the conduction band."]}, "run_times": {"this_property": ["Our DFT code, r²SCAN DFPT permittivity and Born charges with their ground state (16 atoms, 96 k-points, 800-point k-mesh for the field's response in a reduced basis): 3.5 min on 16 vCPUs (Intel Xeon).", "Our DFT code, RPA@r²SCAN dielectric matrix at one q-point with its ground state (16 atoms, 2 k-points, 757 empty bands, 150 eV screening cutoff): 14 s on 16 vCPUs (AMD EPYC).", "Our DFT code, DD-RSH-CAM single point (16 atoms, 54 k-points): 27 s on 16 vCPUs (AMD EPYC).", "Our DFT code, r²SCAN single point (16 atoms, 54 k-points): 8 s on 4 vCPUs (AMD EPYC).", "Our DFT code, HSE06 single point (16 atoms, 54 k-points): 57 s on 16 vCPUs (Intel Xeon).", "Our DFT code, r²SCAN single point with band energies (16 atoms, 108 k-points, bands at 4 k-points): 30 s on 4 vCPUs (Intel Xeon).", "Our DFT code, r²SCAN DFPT Γ-point phonons, permittivity and Born charges with their ground state (16 atoms, 96 k-points, 800-point k-mesh for the field's response in a reduced basis): 14 min on 16 vCPUs (AMD EPYC).", "pydefect, finite-size charge corrections, 14 runs: 2 to 3 s each on 4 vCPUs (AMD EPYC), summing to 33 s.", "Its runs, timed or not, include those on the perfect crystal, and the semilocal search for the defect's structures."]}}